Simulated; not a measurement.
{"formula": "C4H11BBrF4N", "space_group": "P2_1/m", "property": "relaxed structure and formation energy", "method": {"name": "r²SCAN+rVV10", "program": "dft", "known_error": "On molecular and organic crystals with hydrogen in our tests, none with a Hubbard U, it put 14 formation energies 0.1 eV per atom below their measured enthalpies, and made volumes 5% too small, on average. Its competing phases and elements may have used any of our builds. Put on one zero, their energies agreed within 0.13 meV per atom in nine of ten, but about one magnetic run in fifty ended in another state."}, "notes": ["The hull is built from a list of measured and predicted phases of these elements, in the same method. Most of those were relaxed by a learned potential and then loosely by DFT, which in a few left the potential's cell as it was.", "The formation energy leaves out zero-point energy, which matters with so much hydrogen.", "The cohesive energy is relative to free atoms, and not to free molecules.", "An organic compound can lie far above the hull and still keep, since its bonds change only over high barriers.", "The groups are judged by their atoms' distances, and leave out bonds to metals.", "A label such as C1 counts that element's sites, in the structure's order.", "Our list of phases has no other structure of this formula, so none was compared.", "In a crystal of molecules, the gap in r²SCAN+rVV10 was typically 35 to 45% narrower than by G₀W₀ in our tests."], "values": {"formation_energy_eV_per_atom": -0.873, "energy_above_hull_meV_per_atom": 107, "cohesive_energy_eV_per_atom": 4.18, "band_gap_eV": 5.6, "gap_is_direct": false, "least_direct_gap_eV": 5.62, "density_g_per_cm3": 2.02, "volume_Å3_per_atom": 8.97, "magnetic_order": "none", "covalent_groups_of_non_metals_per_formula_unit": {"C4H11BrN": 1, "BF4": 1}, "dimensions_of_bonding": 0, "is_polar": false, "nearest_neighbours_Å": {"C–H": 1.08, "B–F": 1.4, "C–N": 1.5, "C–Br": 1.93}, "neighbours": {"C1": "2 H at 1.09 Å (112° apart), 1 N at 1.50 Å and 1 Br at 1.93 Å (N–C–Br 112°)", "C2 and C3": "3 H at 1.08 to 1.09 Å and 1 N at 1.50 Å", "H1, H2, H3, H4, H5 and H6": "1 C at 1.08 to 1.09 Å", "B": "4 F (3 at 1.40 and 1 at 1.41 Å)", "N": "4 C at 1.50 Å", "Br": "1 C at 1.93 Å", "F1, F2 and F3": "1 B at 1.40 to 1.41 Å"}, "lowest_mixture_of_other_formulas": [{"formula": "NH4BF4", "space_group": "Pnma", "share_of_atoms": 0.455, "formation_energy_eV_per_atom": -1.911, "structure_is_from": "the Materials Project"}, {"formula": "CH4", "space_group": "I-43m", "share_of_atoms": 0.341, "formation_energy_eV_per_atom": -0.258, "structure_is_from": "the Materials Project"}, {"formula": "C", "share_of_atoms": 0.114}, {"formula": "HBr", "space_group": "Cmc2_1", "share_of_atoms": 0.091, "formation_energy_eV_per_atom": -0.264, "structure_is_from": "the Materials Project"}], "energy_above_that_mixture_meV_per_atom": 107}, "measured": ["Measured at 115 K: a = 5.948 Å, b = 7.728 Å, c = 9.428 Å and β = 104.27° (Claville et al., Acta Crystallographica E, 2006; COD 2209984). The relaxed volume is 6.0% smaller. In the measured cell, the relaxed fractional coordinates put every atom but H within 0.08 Å of its measured place, and every H within 0.25 Å. A measured place of H is often rough, above all where it was found with X-rays, which hardly see H and put it too near the atom that it is bonded to.", "Measured: volume 9.54 Å³/atom (115 K, diffraction)."], "structure": {"cell": {"a": 5.802, "b": 7.572, "c": 9.292, "beta": 104.76}, "sites": [["C", "2e", 0.1435, 0.25, 0.3866], ["C", "2e", 0.2171, 0.25, 0.1435], ["C", "4f", 0.1272, 0.5881, 0.8198], ["H", "2e", 0.134, 0.25, 0.0248], ["H", "4f", 0.0127, 0.0273, 0.7945], ["H", "4f", 0.2105, 0.5971, 0.9384], ["H", "4f", 0.2505, 0.1308, 0.4127], ["H", "4f", 0.2604, 0.5837, 0.7564], ["H", "4f", 0.3238, 0.1316, 0.176], ["B", "2e", 0.5525, 0.25, 0.7586], ["N", "2e", 0.0223, 0.25, 0.2234], ["Br", "2e", 0.9193, 0.25, 0.5088], ["F", "2e", 0.4078, 0.25, 0.8578], ["F", "2e", 0.7936, 0.25, 0.8415], ["F", "4f", 0.4883, 0.5986, 0.3311]], "relaxed_in": "r²SCAN+rVV10", "before_relaxation": {"source": "a measured one from the Crystallography Open Database", "space_group": "P2_1/m", "cell": {"a": 5.948, "b": 7.728, "c": 9.428, "beta": 104.27}, "sites": [["C", "2e", 0.1425, 0.25, 0.3885], ["C", "2e", 0.2164, 0.25, 0.148], ["C", "4f", 0.1206, 0.5909, 0.815], ["H", "2e", 0.151, 0.25, 0.049], ["H", "4f", 0.02, 0.005, 0.795], ["H", "4f", 0.186, 0.599, 0.914], ["H", "4f", 0.229, 0.147, 0.408], ["H", "4f", 0.233, 0.591, 0.763], ["H", "4f", 0.307, 0.15, 0.181], ["B", "2e", 0.5567, 0.25, 0.7637], ["N", "2e", 0.0253, 0.25, 0.2272], ["Br", "2e", 0.9222, 0.25, 0.5078], ["F", "2e", 0.4169, 0.25, 0.8614], ["F", "2e", 0.7903, 0.25, 0.8425], ["F", "4f", 0.4836, 0.6026, 0.3242]]}}, "notes_on_the_results": {"notes": ["DFT reaches this structure both by itself and after a learned potential has taken the relaxation's first steps. No distortion of lower symmetry was looked for, except any that an order of spins or orbitals brings, so the crystal may be unstable against one.", "Its volume ends 6% smaller than in the measured structure from which it began. The calculation leaves out thermal and zero-point expansion.", "The strongest bonds, judged by their lengths, form separate C₄H₁₁NBr and BF₄ groups, and the shortest contact between those is H–F at 2.22 Å. Between atoms other than H it is C–F at 3.01 Å.", "The formation energy is relative to graphite, H₂ molecules, α-rhombohedral B, N₂ molecules, solid Br₂ and F₂ molecules.", "The relaxed crystal is itself among the listed phases, one from the Materials Project, and the Materials Project or the COD lists a sample in its space group.", "No moments survive from a start with parallel spins.", "The band gap is indirect, from Γ to the zone-boundary point k = (0.5, 0, −0.5). The least direct gap lies at the zone-boundary point k = (0.5, 0, −0.5). Here k is in the reciprocal axes of the conventional cell."]}, "run_times": {"relaxation_and_ground_state": ["The learned potential PET-MAD, first guess at the structure, which DFT may not use (44 atoms): 15 s on 4 vCPUs (AMD EPYC).", "r²SCAN+rVV10 single point, 2 runs (44 atoms, 24 k-points, spin-polarised): 6 s each on 16 vCPUs (AMD EPYC).", "r²SCAN+rVV10 relaxation, 4 runs (44 atoms): from 10 s (16 k-points, 6 steps) to 24 s (24 k-points, 10 steps) on 16 vCPUs (AMD EPYC), summing to 66 s.", "r²SCAN+rVV10 single point with band energies, 2 runs (44 atoms, 24 k-points): 6 s (bands at 10 k-points) and 10 s (bands at 77 k-points) on 16 vCPUs (AMD EPYC).", "Together these used 26 vCPU-minutes."]}}